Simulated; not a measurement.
{"formula": "Ba6PdP2N", "space_group": "P2_1/c", "property": "magnetic ground state among collinear orders", "method": {"name": "r²SCAN+rVV10", "program": "dft", "known_error": "On metals with no moment on V to Ni or in an f shell in our tests, it told rightly whether a magnet has a net moment or is an antiferromagnet in 4 of 7, gave moments to 7 of 18 that have no magnetic order, and made weak magnets' moments several times too large. Its competing phases and elements may have used any of our builds. Put on one zero, their energies agreed within 0.13 meV per atom in nine of ten, but about one magnetic run in fifty ended in another state."}, "notes": ["The polarisation is averaged over about 0.1 eV."], "caution": "Some of these results are doubtful; see the notes after them.", "structure": {"cell": {"a": 7.5, "b": 8.294, "c": 13.008, "beta": 124.45}, "sites": [["Ba", "4e", 0.1377, 0.1705, 0.4359], ["Ba", "4e", 0.2684, 0.702, 0.4322], ["Ba", "4e", 0.4063, 0.0559, 0.2691], ["Pd", "2a", 0, 0, 0], ["P", "4e", 0.2075, 0.0933, 0.7492], ["N", "2d", 0.5, 0, 0.5]], "relaxed_in": "r²SCAN+rVV10", "starting_structure": "a calculated one from the Alexandria database"}, "values": {"magnetic_order": "ferromagnetic", "kind_of_order_is_decided_in_this_method": false, "net_moment_μB_per_formula_unit": 1.0, "magnetisation_T": 0.035, "spin_polarisation_at_fermi_level_percent": 68, "list_of_orders": [{"order": "parallel spins", "energy_meV_per_magnetic_atom": 0}, {"order": "no moments", "energy_meV_per_magnetic_atom": 8.2}]}, "ground_state": {"method": "r²SCAN+rVV10", "program": "dft", "energy_above_hull_meV_per_atom": 65}, "notes_on_the_results": {"notes": ["By their coarse meshes of k-points, the list's energies can be several meV off.", "The magnetic order is undecided, since a rougher run with opposed spins, which are slight within the atomic spheres, ended near or below parallel spins and wasn't followed up. The values are for the lowest of the other states. The moment lies between the atoms. DFT often gives a metal weak moments that the real one lacks, so this one's may not be real.", "No state is clearly lower than this one, of those found from seven collinear starts. The list's distances and energies, per Ba or P or N atom, are from rougher runs with fewer k-points, on the structure relaxed from parallel spins. With the full k-points, and relaxed only where that promised a gain, the best other state lies 8.3 meV per Ba or P or N atom higher. Most of the moment lies outside the spheres of the atoms that count as magnetic, so these energies aren't couplings between those atoms' spins. One rougher run, whose opposed spins are slight within the atomic spheres, ended level with parallel spins, and isn't counted among the other states. So parallel spins may lead by less or not at all.", "The minority spin has a gap of 0.99 eV, with the Fermi level within 0.05 eV of its upper edge.", "The ground state's bands, in r²SCAN+rVV10, touch or overlap only slightly, and that functional can close a real gap."]}}